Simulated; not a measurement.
{"formula": "Sr5Ag2F12", "space_group": "C2/m", "property": "phonon spectrum", "method": {"name": "harmonic phonons by finite displacements in r²SCAN", "program": "Our DFT code for the forces and phonopy 4.13 for the interpolation, with our own scripts for the force constants and sums", "known_error": "In our tests of r²SCAN, 11 of 136 crystals with a measured structure had an imaginary mode, and in 7 crystals whose lowest mode was at 20i to 73i cm⁻¹, VASP's lay within 9 cm⁻¹ of it."}, "notes": ["The force constants are from frozen waves at 6 distinct wavevectors, on a superlattice that is at least 12 Å across.", "The LO–TO splitting is from Born charges and ε∞ found by perturbation theory in our DFT code with r²SCAN.", "The optical frequencies at Γ are without the shift of the longitudinal modes.", "The zone's boundary is listed only where a wave doubles the cell.", "The dispersion's lines are in the reciprocal axes of the conventional cell, and run from Γ up to the wave that doubles the primitive cell. A point with * is interpolated, which is least sure for the lowest branches, and can make a real mode imaginary. At ζ = 0 the longitudinal modes have their shift for that direction.", "A negative frequency is an imaginary one.", "Wavevectors q are in the reciprocal axes of the conventional cell.", "The remaining notes are on the crystal's structure and ground state.", "r²SCAN puts Cu's and Ag's filled d levels too high, so such a compound's gap is typically 1 to 2 eV too narrow, and can close."], "caution": "Some of these results are doubtful; see the notes after them.", "values": {"has_imaginary_modes": true, "most_imaginary_frequency_cm-1": -64, "most_imaginary_at": "q = (1, 0, 1/2)", "highest_frequency_cm-1": 415, "optical_frequencies_at_gamma_cm-1": [-53, -40, 44, 59, 71, 73, 75, 75, 77, 96, 103, 104, 109, 115, 116, 133, 134, 138, 138, 147, 158, 166, 170, 172, 174, 181, 185, 188, 191, 204, 213, 214, 228, 230, 236, 245, 247, 251, 264, 266, 272, 274, 279, 281, 288, 306, 312, 315, 325, 329, 341, 367, 374, 385], "highest_longitudinal_frequency_at_gamma_cm-1": 415, "frequencies_at_zone_boundary_cm-1": {"q = (1, 0, 1/2)": [-64, -37, 47, 50, 58, 62, 64, 65, 75, 83, 87, 88, 89, 100, 100, 116, 119, 120, 136, 137, 138, 138, 140, 157, 160, 166, 166, 168, 172, 179, 188, 195, 200, 204, 217, 230, 233, 237, 247, 256, 260, 262, 269, 274, 275, 279, 287, 299, 303, 304, 316, 340, 359, 364, 384, 395, 397], "q = (0, 0, 1/2)": [-60, -43, 43, 45, 49, 52, 52, 57, 61, 73, 82, 84, 88, 98, 105, 107, 126, 128, 138, 140, 143, 149, 150, 164, 164, 167, 170, 174, 182, 185, 187, 194, 202, 212, 213, 226, 230, 231, 244, 250, 259, 262, 271, 272, 275, 277, 283, 300, 305, 317, 323, 340, 345, 365, 371, 385, 403], "q = (1, 0, 0)": [-55, -49, 47, 47, 52, 59, 61, 64, 73, 82, 85, 86, 90, 100, 105, 112, 119, 120, 126, 130, 139, 149, 155, 155, 158, 160, 164, 171, 172, 180, 190, 196, 205, 211, 215, 217, 226, 247, 248, 248, 263, 264, 274, 279, 280, 281, 291, 302, 303, 305, 324, 325, 362, 363, 379, 388, 390], "q = (1/2, 1/2, 0)": [21, 22, 39, 43, 50, 64, 69, 73, 78, 78, 85, 93, 96, 108, 108, 109, 118, 137, 138, 142, 146, 148, 151, 157, 160, 163, 173, 174, 181, 185, 186, 201, 202, 221, 222, 222, 230, 242, 245, 250, 260, 266, 268, 275, 278, 282, 301, 302, 306, 312, 321, 324, 336, 350, 365, 371, 382], "q = (1/2, 1/2, 1/2)": [24, 26, 31, 48, 49, 57, 64, 75, 82, 83, 95, 97, 104, 106, 117, 121, 122, 127, 133, 144, 144, 148, 156, 158, 162, 163, 173, 174, 179, 179, 181, 196, 196, 215, 222, 230, 232, 235, 242, 256, 257, 263, 268, 273, 277, 286, 291, 301, 303, 309, 322, 334, 350, 361, 361, 368, 378]}, "dispersion_cm-1": {"(ζ, 0, 0)": {"ζ = 0": [-53, -40, 0, 0, 0, 59, 61, 71, 75, 75, 75, 77, 96, 103, 104, 109, 116, 116, 133, 134, 138, 138, 148, 158, 166, 170, 172, 181, 181, 185, 188, 191, 205, 214, 214, 228, 230, 238, 247, 251, 264, 266, 272, 273, 274, 279, 288, 290, 306, 312, 324, 329, 339, 363, 374, 385, 415], "ζ = 1/2*": [-53, -46, 28, 32, 53, 58, 63, 67, 73, 74, 80, 82, 88, 101, 104, 109, 120, 121, 126, 137, 138, 143, 147, 159, 160, 169, 170, 176, 179, 179, 193, 195, 196, 213, 214, 223, 229, 240, 247, 254, 264, 264, 273, 276, 278, 280, 290, 294, 305, 313, 319, 325, 351, 366, 373, 386, 406], "ζ = 1": [-55, -49, 47, 47, 52, 59, 61, 64, 73, 82, 85, 86, 90, 100, 105, 112, 119, 120, 126, 130, 139, 149, 155, 155, 158, 160, 164, 171, 172, 180, 190, 196, 205, 211, 215, 217, 226, 247, 248, 248, 263, 264, 274, 279, 280, 281, 291, 302, 303, 305, 324, 325, 362, 363, 379, 388, 390]}, "(0, ζ, 0)": {"ζ = 0": [-40, -26, 0, 0, 0, 44, 59, 71, 73, 75, 77, 96, 103, 104, 106, 115, 116, 116, 134, 138, 138, 138, 147, 158, 170, 172, 174, 178, 181, 185, 191, 200, 204, 213, 214, 230, 234, 236, 245, 251, 253, 264, 266, 274, 279, 281, 288, 306, 312, 315, 325, 329, 341, 356, 367, 374, 385], "ζ = 1/2*": [21, 22, 37, 43, 51, 63, 75, 76, 77, 80, 89, 91, 96, 101, 106, 109, 119, 122, 142, 143, 146, 150, 156, 159, 164, 165, 173, 174, 182, 184, 186, 201, 202, 218, 223, 224, 229, 236, 242, 255, 260, 266, 269, 274, 280, 280, 296, 304, 312, 313, 321, 323, 337, 348, 363, 376, 377], "ζ = 1": [-55, -49, 47, 47, 52, 59, 61, 64, 73, 82, 85, 86, 90, 100, 105, 112, 119, 120, 126, 130, 139, 149, 155, 155, 158, 160, 164, 171, 172, 180, 190, 196, 205, 211, 215, 217, 226, 247, 248, 248, 263, 264, 274, 279, 280, 281, 291, 302, 303, 305, 324, 325, 362, 363, 379, 388, 390]}, "(0, 0, ζ)": {"ζ = 0": [-53, -40, 0, 0, 0, 44, 59, 71, 74, 75, 75, 77, 96, 103, 104, 109, 116, 117, 133, 135, 138, 138, 158, 161, 166, 170, 172, 180, 181, 185, 188, 191, 205, 214, 224, 228, 230, 245, 247, 248, 251, 264, 266, 272, 274, 279, 288, 306, 312, 313, 318, 329, 340, 365, 374, 385, 403], "ζ = 1/4*": [-56, -43, 24, 26, 40, 48, 57, 66, 73, 73, 79, 81, 81, 97, 105, 112, 126, 127, 132, 133, 139, 150, 157, 159, 164, 165, 171, 178, 184, 184, 189, 196, 198, 214, 219, 226, 231, 237, 246, 248, 257, 264, 267, 272, 274, 282, 284, 302, 305, 316, 324, 334, 342, 365, 373, 385, 403], "ζ = 1/2": [-60, -43, 43, 45, 49, 52, 52, 57, 61, 73, 82, 84, 88, 98, 105, 107, 126, 128, 138, 140, 143, 149, 150, 164, 164, 167, 170, 174, 182, 185, 187, 194, 202, 212, 213, 226, 230, 231, 244, 250, 259, 262, 271, 272, 275, 277, 283, 300, 305, 317, 323, 340, 345, 365, 371, 385, 403]}}, "density_of_states": {"bin_width_cm-1": 25, "percent_of_modes": [1, 5, 7, 8, 7, 8, 10, 8, 5, 7, 8, 6, 6, 3, 4, 3, 0], "percent_imaginary": 1.7}, "mean_frequency_cm-1": null, "zero_point_energy_meV_per_atom": null, "vibrational_entropy_J_per_K_mol_atoms": null, "isochoric_heat_capacity_J_per_K_mol_atoms": null}, "structure": {"cell": {"a": 13.628, "b": 6.049, "c": 8.15, "beta": 107.98}, "sites": [["Ag", "4g", 0, 0.2253, 0], ["Sr", "2c", 0, 0, 0.5], ["Sr", "4i", 0.309, 0, 0.652], ["Sr", "4i", 0.3213, 0, 0.159], ["F", "4i", 0.0568, 0, 0.8018], ["F", "4i", 0.4943, 0, 0.7629], ["F", "8j", 0.1566, 0.2507, 0.5638], ["F", "8j", 0.183, 0.2694, 0.1023]], "relaxed_in": "r²SCAN", "starting_structure": "a calculated one from the Alexandria database"}, "ground_state": {"method": "r²SCAN", "program": "our DFT code", "energy_above_hull_meV_per_atom": 105, "magnetic_order": "none"}, "notes_on_the_results": {"notes": ["There are imaginary modes at 4 of the 6 wavevectors that were calculated. The lowest calculated mode is 64i cm⁻¹ at q = (1, 0, 1/2). It has 71% of its kinetic energy on F and 28% on Sr, and moves the atoms mostly along b. F moves furthest. So the crystal would distort at 0 K, unless zero-point motion prevents it. Heat can make such a structure stable, which harmonic phonons can't show.", "The sums over the modes don't count as values, since they need every mode to be real. With every imaginary mode, which is 1.7% of all, taken as a real one of the same size, the sums over the zone give a mean frequency of 190 cm⁻¹, a zero-point energy of 35.3 meV per atom, and at 298 K an entropy of 33.0 and a heat capacity of 22.9 J/(K·mol of atoms)."]}, "run_times": {"this_property": ["Our DFT code, r²SCAN single point, 151 runs: from 8 s (19 atoms, 64 k-points) to 94 s (38 atoms, 32 k-points) on 16 vCPUs, summing to 98 min.", "Our DFT code, r²SCAN DFPT permittivity and Born charges with their ground state (19 atoms, 36 k-points, further k-points of its own for the field's response): 46 s on 16 vCPUs (Intel Xeon).", "phonopy, phonon spectrum and thermal properties from given force constants (19 atoms): 8 s on 4 vCPUs (AMD EPYC).", "phonopy, phonon density of states from given force constants (19 atoms): 5 s on 4 vCPUs (AMD EPYC).", "phonopy, phonon dispersion from given force constants (19 atoms): 2 s on 4 vCPUs (AMD EPYC).", "Together these used 26 vCPU-hours."]}}